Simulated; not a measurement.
{"formula": "Cs2ZrF6", "space_group": "P-3m1", "property": "point defect", "of": {"defect": "Ta on Zr's site"}, "method": {"name": "r²SCAN supercell at one k-point, searched from several starting structures in PBEsol, corrected for its size, and set against HSE06's band edges", "program": "VASP 6.6.1, with our DFT code for the band edges and the permittivity, and pydefect 0.10.1 for the correction"}, "notes": ["Charges from +1 to −3 were calculated, in a supercell of 54 atoms whose images lie 10.0 Å apart. There, at one mean-value k-point, away from Γ, VASP relaxed 16 defect structures with PBEsol, and then, with r²SCAN, the best at each charge that the defect held. A relaxation stops, often at its first step in the second functional, once it is predicted to gain under 4 meV more in the first or 8 meV in the second, and that gain is counted. One that runs out of steps may have up to 50 meV left. The size correction (after Kumagai and Oba) uses a static permittivity of 7.5 to 7.6 by axis.", "Each charge's spin was chosen at a k-point that splits degenerate levels, and in PBEsol unless another came close there, so a higher one may be the true one. Only the nearest neighbours are listed, so longer bonds may be left out.", "Spin–orbit coupling is left out, though it is strong in the 5d shell of Ta, so any level or spin that involves that shell is less sure.", "The remaining notes are on the crystal's structure and ground state.", "The gap of a halide in r²SCAN is typically 25 to 35% too narrow, by our tests."], "caution": "Some of these results are doubtful; see the notes after them.", "values": {"stable_charges": null, "transition_levels": null}, "structure": {"cell": {"a": 6.4, "c": 4.977}, "sites": [["Cs", "2d", "1/3", "2/3", 0.3023], ["Zr", "1a", 0, 0, 0], ["F", "6i", 0.1521, 0.8479, 0.7771]], "relaxed_in": "r²SCAN", "starting_structure": "a measured one from the Crystallography Open Database"}, "ground_state": {"method": "r²SCAN", "program": "our DFT code", "energy_above_hull_meV_per_atom": 0, "magnetic_order": "none"}, "notes_on_the_results": {"notes": ["The band edges are HSE06's, by our DFT code, 9.2 eV apart. Aligned by the mean electrostatic potential, HSE06's valence-band top lies 1.06 eV below r²SCAN's, and its conduction-band bottom 0.48 eV above r²SCAN's, whose gap is 7.68 eV with the supercell's settings. Unless it is said below, a deep level stays put while those edges move, so its depth changes by that edge's shift.", "The defect's levels aren't settled, since at a charge of 0 a run didn't finish or didn't settle, and at a charge of −3 the whole cell rearranged. Started from the same rearrangement, the perfect supercell gains nothing that matters in PBEsol, so the rearrangement is the defect's own, and reaches too far for this cell.", "The study goes on without counting those runs of the defect, so none of the numbers below is settled. That leaves no calculated state at a charge of −3, though one there may be stable. It may lie far lower, so any formation energy below may be far too high, and any charge beyond those that were calculated is a guess. As the Fermi level rises through the gap, the defect's charge goes from +1 to 0, then −1. (+1/0) lies 6.68 eV above the valence-band top and 2.54 eV below the conduction-band bottom. (0/−1) lies 8.92 eV above the valence-band top and 0.30 eV below the conduction-band bottom. A missing state could only deepen the donor level.", "At a charge of +1, it has 6 F at 1.91 Å, where Zr had 6 F at 2.02 Å. At a charge of 0, with one unpaired electron and 90% of the atoms' spin on one Ta, it has 6 F at 1.99 Å, where Zr had 6 F at 2.02 Å. At a charge of −1, it has 6 F at 1.99 to 2.05 Å, where Zr had 6 F at 2.02 Å, and lies 0.7 Å off the site, and one Zr atom has moved 0.8 Å towards the defect's site.", "Formation energy, not settled: −1.34 eV with the Fermi level in mid-gap (−5.95 eV at the valence-band top and 0.43 eV at the conduction-band bottom), under the conditions of growth that favour the defect most, with chemical potentials, counted from the elements at 0 K, of 0.00 eV for Ta and −3.10 eV for Zr, in equilibrium with elemental Ta, solid Cs₂TaF₇ (structure by analogy) and solid Cs₃TaF₈ (structure by analogy). Where the energy is below zero, the defect would form until it had moved the Fermi level.", "At a charge of 0 the defect can capture a hole from the valence-band top, which frees 6.68 eV. Its luminescence isn't settled, since its levels aren't, so these numbers are only for information. The atoms then move, by 4.5 amu^½ Å in mass-weighted distance, and give 1.63 eV to phonons, so the emission peaks at 5.05 eV. Of that relaxation, 0.56 eV is the correction for the cell's size, mostly for the ions' polarisation beyond it. The motion and its forces are only those within the cell. By the forces that set off that motion, the phonons' mean energy is 53 meV, and so the Huang–Rhys factor is 31. That makes the band 0.69 eV wide at half its height in the cold, and 0.79 eV at 300 K. The two states' parabolas cross 3.9 eV up, which is the classical barrier to capture without light. Any error in HSE06's gap passes into these energies.", "At a charge of 0 and −3 at least one starting structure didn't settle, or rearranged the whole cell, and is left out. Where Ta has a partly filled d or f shell, its levels are less sure, since r²SCAN misplaces such a shell.", "These further numbers aren't settled. A state at a charge of −3 isn't counted, since the whole cell rearranged. If it is counted, then by r²SCAN's own states, at +1, 0, −1, −2 and −3, (0/−3) lies 0.50 eV below the conduction-band bottom.", "The remaining notes are on the crystal's structure and ground state.", "Learned potentials relaxed some other structures of this formula and put them higher, and DFT didn't calculate them, so one may still be lower."], "on_the_method": {"known_error": "Twenty donors' levels were 0.15 eV from measured ones on average, but the seven deeper than 0.1 eV were 0.4 off and the worst 1.4; formation energies were 0.5 eV off for Schottky and Frenkel pairs, nearly all in halides, and a like calculation of neutral oxygen vacancies was 0.8 eV off."}}, "run_times": {"this_property": ["Our DFT code, r²SCAN single point (9 atoms, 60 k-points): 10 s on 4 vCPUs (Intel Xeon).", "Our DFT code, HSE06 single point with band energies (9 atoms, 36 k-points, bands at 2 k-points): 24 s on 16 vCPUs (Intel Xeon).", "Our DFT code, r²SCAN single point with band energies (9 atoms, 150 k-points, bands at 4 k-points): 12 s on 4 vCPUs (Intel Xeon).", "Our DFT code, r²SCAN DFPT Γ-point phonons, permittivity and Born charges with their ground state (9 atoms, 60 k-points, further k-points of its own for the field's response): 15 s on 16 vCPUs (AMD EPYC).", "pydefect, finite-size charge corrections, 19 runs: 2 to 3 s each on 4 vCPUs, summing to 43 s.", "Its runs, timed or not, include those on the perfect crystal, and any on an element, but not those behind its hull of competing phases."]}}